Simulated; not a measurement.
{"fragment": "SiH3N(CH3)2", "formula": "SiC2H9N", "face": "Ti₅Si₃(0001)", "about": "Part of a network of reactions for the thermal atomic layer deposition of Ti5Si3 on itself. The slab was cut from the crystal at rev-vdW-DF2's lattice (a = 7.444, c = 5.105 Å), and is 7.7 Å thick, with its lowest 53% of atoms held and Si and Ti outermost. In rev-vdW-DF2 it had the lowest surface energy of 13 endings of 3 low-index faces that aren't polar, each in its smallest cell, at chemical potentials midway between those of the film's equilibria with its two neighbouring solids. It's a magnet in rev-vdW-DF2, with up to 0.3 μB on an atom, and the learned potentials that proposed its structures take no spin. In rev-vdW-DF2's tests of this slab with Cl, CO and an adatom, a finer k-mesh than the energies' moved an energy of adsorption by up to 0.005 eV (0.2%), and more held layers by 0.08 eV (3.8%), where the percentages are of those energies' mean size. The moments lie in the slab's held underside, and the calculated crystal has none. They vary by a few μB a cell with the method and the k-mesh, at little cost in energy. r²SCAN+rVV10 would make the clean slab a stronger magnet, and 10 meV an atom lower than without spin, but that state isn't used.", "method": "Plane-wave PAW DFT. rev-vdW-DF2 made the structures and vibrations, from starts that learned potentials proposed, and r²SCAN+rVV10, optB88-vdW and RPBE are single points on those structures. optB88-vdW is close kin to rev-vdW-DF2, so their agreement shows little, and RPBE has no dispersion, so it binds large fragments too weakly. A star marks what is adsorbed. Each fragment is alone in its cell on a clean face, where a film that grows is crowded and rough. Energies are electronic, with no zero-point energy unless they say so. The slab is Ti54Si36, with its lowest 48 atoms held, in a cell of 1.44 nm² by 25 Å, with a dipole correction. Its k-mesh is 2×2 shifted for structures and 3×3 shifted for energies, which are extrapolated from a Gaussian smearing of 0.2 eV. Each energy had a search for lower electronic states. rev-vdW-DF2's also tested for a magnet, and the other methods have spin only where it found one. Free molecules and solids were relaxed in rev-vdW-DF2 too, in cells and meshes of their own, and each method has one cutoff for them and the slab. Atoms count as bonded within 1.22 times the sum of their covalent radii plus 0.1 Å, and hollows of different stacking aren't told apart. Wavenumbers are with the slab held still, so by the reduced mass the stretch of a bond to one of its atoms is too low, by up to about half where that atom is much the lighter.", "search": "The learned potential PET-MAD relaxed 112 starts, which were made by bringing the free molecule down onto the face, and as that could put its centre on the slab, 48 more that were docked. It then tried 64 changes to the lowest. Another learned potential relaxed 144 more starts. DFT relaxed 3 of the proposed structures.", "known_errors": ["Against 9 binding energies of H, O and small molecules on Ru, Rh and Ir, derived from measurements, the mean absolute error was 0.33 eV (29% of the mean size) in rev-vdW-DF2, 0.49 (43%) in r²SCAN+rVV10, 0.33 (29%) in optB88-vdW and 0.29 (25%) in RPBE. In rev-vdW-DF2, all of them were too strong. RPBE's error is mostly that of NH₃ and two alkanes, which it binds too weakly or not at all. In rev-vdW-DF2, 7 differences between them of over 0.2 eV (0.61 on average) were 25% off, and 100% had the right sign. So rev-vdW-DF2 missed our pass mark (0.2 eV and 25%, with differences under 50% off and 85% right in sign). Trends between faces are barely tested. No measured case had a halogen, a precursor or a large ligand, or was on Mo or a compound.", "A random 75 early fragments were searched again, about three times as hard and from another seed. In rev-vdW-DF2 that found a state over 0.1 eV lower (3% of a mean formation energy) in 6 of them, by at most 0.8 eV. The larger ones among them had had about 50 to 65 starts on PET-MAD, where later ones have 112."], "first_starts_that_became_something_else_on_PET-MAD": {"SiH2N(CH3)2* + H*": 15}, "adsorption_energy_eV": {"reaction": "SiH3N(CH3)2(g) → SiH3N(CH3)2*", "rev-vdW-DF2": -3.05, "r²SCAN+rVV10": -3.24, "optB88-vdW": -2.97, "RPBE": -1.79, "range": "1.45 eV, 52% of their mean size (0.27 eV without RPBE)", "signs": "agree"}, "formation_energy_eV": {"reaction": "2 CH4(g) + NH3(g) + SiH4(g) → SiH3N(CH3)2* + 3 H2(g)", "rev-vdW-DF2": -1.43, "r²SCAN+rVV10": -1.38, "optB88-vdW": -1.39, "RPBE": 0.34, "range": "1.77 eV, 156% of their mean size (0.05 eV without RPBE)", "signs": "differ, but only by RPBE's"}, "desorption": {"about": "Whole, by detailed balance with an ideal gas, assuming that every collision sticks with no barrier, on 15 sites a nm². It may react sooner. The adsorbate's atoms vibrate harmonically on a rigid slab, with imaginary modes and those under 50 cm⁻¹ raised to that, which understates the entropy of what is loosely bound.", "°C": [200, 300, 400], "rev-vdW-DF2_zero_point_change_on_adsorbing_eV": 0.03, "free_energy_of_adsorption_at_10_Pa_eV": {"rev-vdW-DF2": [-1.57, -1.27, -0.97], "r²SCAN+rVV10": [-1.77, -1.46, -1.16], "optB88-vdW": [-1.5, -1.19, -0.89], "RPBE": [-0.32, -0.02, 0.28]}, "log10_rate_constant_per_s": {"rev-vdW-DF2": [-12.8, -7.3, -3.4], "r²SCAN+rVV10": [-14.9, -8.9, -4.8], "optB88-vdW": [-12.0, -6.6, -2.8], "RPBE": [0.5, 3.8, 6.0], "range": [15.4, 12.7, 10.8], "range_without_RPBE": [2.9, 2.3, 2.0]}}, "in_rev-vdW-DF2": {"bonded": "N to 1 Ti; Si to 3 Ti; H to 1 Ti (×2)", "bonds_to_the_slab_Å": {"N5–Ti(s)": [2.21], "Si10–Ti(s)": [2.58, 2.58, 2.84], "H12–Ti(s)": [1.85], "H13–Ti(s)": [1.85]}, "own_bonds_Å": {"C1–N5": 1.49, "N5–C6": 1.49, "N5–Si10": 1.86, "Si10–H11": 1.51, "Si10–H12": 1.66, "Si10–H13": 1.66}, "bader_charge_e": -0.87, "bader_charges_e": {"C1": 0.29, "N5": -1.38, "C6": 0.29, "Si10": 1.73}, "work_function_eV": {"clean": 4.54, "with_it": 4.28}, "d_band_centre_of_the_bonded_atoms_when_clean_eV": 0.95, "moment_of_the_cell_μB": {"clean": 2.07, "with_it": 2.25}, "largest_move_of_a_slab_atom_Å": 0.24, "wavenumbers_cm-1": "95 106 154 182 210 237 244 290 327 355 452 512 524 565 726 780 892 1004 1078 1086 1136 1200 1305 1314 1382 1386 1411 1422 1422 1433 1439 1449 2061 2903 2906 2969 2971 3022 3023", "poses_and_their_eV_above_it_on_the_structures_mesh": [["N to 1 Ti; Si to 3 Ti; H to 1 Ti (×2)", 0.0], ["Si to 3 Ti; H to 1 Ti (×3)", 0.38]], "structure_Å": "C1 0.00 0.00 2.98; H2 0.93 0.60 2.99; H3 -0.28 -0.23 4.03; H4 -0.80 0.60 2.53; N5 0.21 -1.26 2.22; C6 1.20 -2.07 2.98; H7 1.32 -3.06 2.52; H8 2.17 -1.56 2.98; H9 0.85 -2.20 4.02; Si10 -1.37 -2.17 1.83; H11 -1.90 -2.47 3.21; H12 -2.42 -0.90 1.65; H13 -0.80 -3.72 1.66; Ti(s) 0.54 -1.07 0.04; Ti(s) -1.08 -3.76 -0.18; Ti(s) -2.60 -1.12 -0.18"}, "doubts": ["Some of these results are doubtful; see the notes after them."], "notes_on_the_results": {"doubts": ["It has no spin in r²SCAN+rVV10, which would make the slab a stronger magnet. Its energy includes rev-vdW-DF2's change with spin less the clean slab's, of -0.01 eV.", "It had the program's warning on its electronic state: unconfirmed state."]}, "run_times": ["a search for a fragment's poses with the learned potential PET-MAD (103 atoms): 1,254 s on 16 vCPUs (AMD EPYC).", "relaxations with a learned potential, and not DFT (103 atoms): 35 s on one shared H100.", "rev-vdW-DF2 relaxation of a slab, 4 runs (90 to 103 atoms): 360 to 1,497 s each on 16 vCPUs (AMD EPYC, Intel Xeon).", "rev-vdW-DF2 single point on a slab, with a search for lower electronic states, 4 runs (90 to 103 atoms): 38 to 9,352 s each on 16 vCPUs (AMD EPYC, Intel Xeon).", "r²SCAN+rVV10 single point on a slab, with a search for lower electronic states, 2 runs (90 to 103 atoms): 334 to 591 s each on 16 vCPUs (Intel Xeon).", "optB88-vdW single point on a slab, with a search for lower electronic states (90 atoms): 889 s on 16 vCPUs (AMD EPYC).", "RPBE single point on a slab, with a search for lower electronic states (90 atoms): 1,175 s on 16 vCPUs (AMD EPYC).", "rev-vdW-DF2 single point on a slab, with a search for lower electronic states (103 atoms): 1,584 s on 32 vCPUs (Intel Xeon).", "rev-vdW-DF2 force constants of an adsorbate by finite differences in the DFT code, 3 runs (103 atoms): 1,131 to 1,593 s each on 16 vCPUs (AMD EPYC, Intel Xeon).", "optB88-vdW single point on a slab, with a search for lower electronic states (103 atoms): 919 s on 32 vCPUs (AMD EPYC).", "RPBE single point on a slab, with a search for lower electronic states (103 atoms): 708 s on 32 vCPUs (Intel Xeon)."]}